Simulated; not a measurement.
{"formula": "La5Ru2Ag2", "space_group": "Cmce", "property": "plasma frequency and Fermi velocity", "method": {"name": "r²SCAN", "program": "The DFT code and BoltzTraP2 26.3.1", "known_error": "In our tests on 28 metals, its plasma frequencies missed the measured ones by 13% in the median and were mostly too high, most of all in the magnets Fe and FeSn, at 1.7 and 2.6 times the measured."}, "notes": ["BoltzTraP2 interpolated the bands from 1352 irreducible k-points. The sums over the Fermi surface are at 300 K, without spin–orbit coupling. The plasma frequency is Drude's, unscreened. All electrons are taken to have one mean free path λ, which isn't calculated. Correlations that make electrons heavier are left out."], "values": {"plasma_frequency_eV": 2.33, "rms_fermi_velocity_1e5_m_per_s": 3.18, "resistivity_times_mean_free_path_1e-16_ohm_m2": 31.5, "lowest_plasma_frequency_eV": 1.68, "highest_plasma_frequency_eV": 2.94, "resistivity_times_mean_free_path_along_best_axis_1e-16_ohm_m2": 21.9, "resistivity_times_mean_free_path_along_worst_axis_1e-16_ohm_m2": 51.4}, "structure": {"cell": {"a": 15.691, "b": 7.958, "c": 7.898}, "sites": [["La", "4a", 0, 0, 0], ["La", "16g", 0.1213, 0.1733, 0.3288], ["Ru", "8f", 0, 0.1438, 0.644], ["Ag", "8d", 0.2152, 0, 0]], "relaxed_in": "r²SCAN", "starting_structure": "a calculated one from the Alexandria database"}, "ground_state": {"method": "r²SCAN", "program": "dft", "energy_above_hull_meV_per_atom": 47, "magnetic_order": "none"}, "notes_on_the_results": {"notes": ["The plasma frequency is 2.94 eV along c, 2.19 along b and 1.68 along a, with a root mean square of 2.33. On their own k-mesh, these sums have 0.56 states per eV and atom at the Fermi level.", "The resistivity times λ is 21.9 × 10⁻¹⁶ Ω m² along c, 33.2 along b and 51.4 along a, with a harmonic mean of 31.5."]}, "run_times": {"this_property": ["r²SCAN single point with band energies, 10 runs (18 atoms, 90 k-points): from 47 s (bands at 36 k-points) to 3.9 min (bands at 676 k-points) on 16 vCPUs (Intel Xeon), summing to 24 min.", "BoltzTraP2, band interpolation and Boltzmann transport, 5 runs (18 atoms, 11 bands): from 4 s (36 irreducible k-points) to 18 s (1,352 irreducible k-points) on 4 vCPUs (AMD EPYC), summing to 35 s.", "Together these used 6.5 vCPU-hours."]}}